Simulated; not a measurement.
{"formula": "CaPtSb", "space_group": "P-6m2", "property": "electric field gradients and quadrupole couplings", "method": {"name": "r²SCAN", "program": "dft", "known_error": "These runs use's own PAW data, which differ from the ground state's."}, "notes": ["The gradients are for atoms at rest. Vzz is the tensor's principal value of largest size. A coupling is the size of eQVzz/h, for the isotope's tabulated quadrupole moment Q (Stone, IAEA, INDC(NDS)-0833, 2021).", "Spin–orbit coupling is left out, which can move the gradients at and beside Pt and Sb. In our tests it moved some heavy elements' by next to nothing, and Bi's in Bi₂Se₃ by over half.", "We haven't compared a gradient at Pt with measurement, so the known error doesn't cover it."], "caution": "Some of these results are doubtful; see the notes after them.", "structure": {"cell": {"a": 4.507, "c": 4.109}, "sites": [["Ca", "1a", 0, 0, 0], ["Pt", "1d", "1/3", "2/3", 0.5], ["Sb", "1f", "2/3", "1/3", 0.5]], "relaxed_in": "r²SCAN", "starting_structure": "a calculated one from the Alexandria database"}, "values": {"sites": {"Ca": {"Vzz_1e21_V_per_m2": -0.36, "asymmetry": 0.0, "isotope": "43Ca", "quadrupole_coupling_size_MHz": 0.358, "highest_NQR_line_MHz": 0.077}, "Pt": {"Vzz_1e21_V_per_m2": 29.6, "asymmetry": 0.0, "Vzz_axis": "along c"}, "Sb": {"Vzz_1e21_V_per_m2": 3.82, "asymmetry": 0.0, "isotope": "121Sb", "quadrupole_coupling_size_MHz": 50.1, "highest_NQR_line_MHz": 15.0}}}, "ground_state": {"method": "r²SCAN", "program": "dft", "energy_above_hull_meV_per_atom": 51, "magnetic_order": "none"}, "notes_on_the_results": {"notes": ["By Löwdin's projections in the DFT code, Pt's d orbitals hold 9.19 electrons, and dxy + dx²−y² − (dxz + dyz)/2 − dz² is −0.15, with z along the axis of Vzz. These counts move charge from anions to cations, so they compare only between sites with like neighbours, and to about 0.03 electron. A positive imbalance makes Vzz more positive, but uneven p orbitals, which aren't counted, often outweigh it.", "The gradient at Pt is what is left of large parts that cancel.", "At Ca and Sb, a coarser mesh of k-points may change the gradient by up to a quarter, or by 0.04 × 10²¹ V/m² where it is small.", "The remaining notes are on the crystal's structure and ground state.", "The crystal lies 51 meV per atom above another structure of this formula, one from the Materials Project in space group Pnma."]}, "run_times": {"this_property": ["r²SCAN single point with electric field gradients (3 atoms, 16,875 k-points): 55 s on 4 vCPUs (Intel Xeon).", "r²SCAN single point with electric field gradients on a coarser k-mesh as a check (3 atoms, 6,480 k-points): 79 s on 4 vCPUs (Intel Xeon).", "r²SCAN single point (3 atoms, 3,600 k-points): 35 s on 4 vCPUs (Intel Xeon).", "Together these used 11 vCPU-minutes."]}}